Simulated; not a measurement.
{"formula": "Rb2Sc2InTe6", "space_group": "C2/m", "property": "core-level shift in X-ray photoemission", "of": {"line": "In 3d", "reference": "indium, in space group 139"}, "method": {"name": "r²SCAN without spin–orbit coupling, with a core electron lifted to the Fermi level on one atom in a supercell of 33 atoms, and the valence electrons relaxed (ΔSCF). Our own script subtracts the reference crystal's result", "program": "VASP 6.6.1", "known_error": "In our tests on 43 lines of metals it missed the measured shifts by 0.3 eV on average, and Pd's and Pt's in intermetallics were about 0.6 too high."}, "notes": ["A positive shift is a higher binding energy than the reference's. The initial-state part is from the level's depth in the ground state, and the screening part is positive where the hole is screened less well than in the reference. Satellites, vibrations and surfaces are left out.", "The level's depth is from the crystal's own cell, and the screening part from two runs of the supercell with the same settings, with the hole and without. There the hole's atom is a species of its own, and the others may have softer PAW files.", "The reference was calculated at its measured structure."], "structure": {"cell": {"a": 7.183, "b": 12.542, "c": 9.126, "beta": 105.13}, "sites": [["Rb", "4g", 0, 0.1638, 0], ["Sc", "4h", 0, 0.3315, 0.5], ["In", "2c", 0, 0, 0.5], ["Te", "4i", 0.2793, 0, 0.3078], ["Te", "8j", 0.2364, 0.1684, 0.6939]], "relaxed_in": "r²SCAN+rVV10", "starting_structure": "a calculated one from the Alexandria database"}, "values": {"binding_energy_from_the_fermi_level_eV": 443.72, "binding_energy_shift_eV": -0.18, "initial_state_part_eV": -0.5, "screening_part_eV": 0.33, "counted_from": "the Fermi level", "reference_counted_from": "the Fermi level"}, "ground_state": {"method": "r²SCAN+rVV10", "program": "our DFT code", "energy_above_hull_meV_per_atom": 103, "magnetic_order": "none"}, "notes_on_the_results": {"notes": ["The remaining notes are on the crystal's structure and ground state.", "The ground state's Fermi level lies about 0.4 eV below a gap of about 0.6 eV, with 1 hole between them for every 11 atoms."]}, "run_times": {"this_property": ["VASP, r²SCAN ground state with its core levels, 2 runs: 42 s (1 atom, 20×20×20 k-mesh) and 3.6 min (11 atoms, 245 k-points) on 16 vCPUs.", "VASP, r²SCAN ΔSCF core-level binding energy from a ground state and a core-hole run, 2 runs: 4.8 min (27 atoms, 75 k-points) and 5.6 min (33 atoms, 24 k-points) on 16 vCPUs (AMD EPYC).", "Together these used 3.9 vCPU-hours.", "Its runs, timed or not, include those on its reference."]}}